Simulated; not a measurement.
{"formula": "Na3TmSi2O7", "space_group": "P6_3", "property": "electric field gradients and quadrupole couplings", "method": {"name": "r²SCAN", "program": "our DFT code", "known_error": "In our tests on 74 crystals, 83 quadrupole couplings of various elements lay typically 10% from the measured ones, and within 25% four times in five, though small ones can be far off."}, "notes": ["The gradients are for atoms at rest. Vzz is the tensor's principal value of largest size. A coupling is the size of eQVzz/h, for the isotope's tabulated quadrupole moment Q (Stone, IAEA, INDC(NDS)-0833, 2021). A site's number counts its element's sites in the structure's order.", "Any hyperfine field from the 4f moments of Tm is left out.", "The remaining notes are on the crystal's structure and ground state.", "Tm is calculated as trivalent, with its 4f electrons held in the core, so their moment and levels are left out. Its PAW file is pslibrary's, regenerated with an added f projector that was set by agreement with VASP.", "Tm's empty 4f level may really lie below the conduction band, and narrow the gap.", "The gap in r²SCAN is usually too narrow, unless a real 4f level lies inside it."], "structure": {"cell": {"a": 9.35, "c": 13.653}, "sites": [["Na", "2a", 0, 0, 0], ["Na", "2b", "1/3", "2/3", 0.2212], ["Na", "2b", "1/3", "2/3", 0.7491], ["Na", "6c", 0.0163, 0.6853, 0.5892], ["Na", "6c", 0.014, 0.6829, 0.9123], ["Tm", "2a", 0, 0, 0.2503], ["Tm", "2b", "1/3", "2/3", 0.5185], ["Tm", "2b", "1/3", "2/3", 0.9786], ["Si", "6c", 0.0194, 0.672, 0.1413], ["Si", "6c", 0.0191, 0.6723, 0.3603], ["O", "6c", 0.0448, 0.1961, 0.6401], ["O", "6c", 0.0488, 0.1984, 0.8594], ["O", "6c", 0.1025, 0.681, 0.251], ["O", "6c", 0.1259, 0.5155, 0.8796], ["O", "6c", 0.1265, 0.5148, 0.6208], ["O", "6c", 0.1691, 0.7304, 0.4384], ["O", "6c", 0.1741, 0.7282, 0.0666]], "relaxed_in": "r²SCAN", "starting_structure": "a calculated one from the Materials Project"}, "values": {"sites": {"Na1": {"Vzz_1e21_V_per_m2": -1.52, "asymmetry": 0.0, "Vzz_axis": "along c", "isotope": "23Na", "quadrupole_coupling_size_MHz": 3.82, "highest_NQR_line_MHz": 1.91}, "Na2": {"Vzz_1e21_V_per_m2": 1.77, "asymmetry": 0.0, "Vzz_axis": "along c", "isotope": "23Na", "quadrupole_coupling_size_MHz": 4.44, "highest_NQR_line_MHz": 2.22}, "Na3": {"Vzz_1e21_V_per_m2": -0.77, "asymmetry": 0.0, "Vzz_axis": "along c", "isotope": "23Na", "quadrupole_coupling_size_MHz": 1.94, "highest_NQR_line_MHz": 0.968}, "Na4": {"Vzz_1e21_V_per_m2": 1.36, "asymmetry": 0.26, "Vzz_axis": "at 83° to its shortest bond (to O)", "isotope": "23Na", "quadrupole_coupling_size_MHz": 3.41, "highest_NQR_line_MHz": 1.72}, "Na5": {"Vzz_1e21_V_per_m2": 1.56, "asymmetry": 0.13, "Vzz_axis": "at 84° to its shortest bond (to O)", "isotope": "23Na", "quadrupole_coupling_size_MHz": 3.93, "highest_NQR_line_MHz": 1.97}, "Tm1": {"Vzz_1e21_V_per_m2": null}, "Tm2": {"Vzz_1e21_V_per_m2": null}, "Tm3": {"Vzz_1e21_V_per_m2": null}, "Si1": {"Vzz_1e21_V_per_m2": 2.74, "asymmetry": 0.35}, "Si2": {"Vzz_1e21_V_per_m2": 2.58, "asymmetry": 0.27}, "O1": {"Vzz_1e21_V_per_m2": 3.92, "asymmetry": 0.26, "isotope": "17O", "quadrupole_coupling_size_MHz": 2.43, "highest_NQR_line_MHz": 0.718}, "O2": {"Vzz_1e21_V_per_m2": 3.98, "asymmetry": 0.26, "isotope": "17O", "quadrupole_coupling_size_MHz": 2.46, "highest_NQR_line_MHz": 0.73}, "O3": {"Vzz_1e21_V_per_m2": 6.61, "asymmetry": 0.5, "isotope": "17O", "quadrupole_coupling_size_MHz": 4.09, "highest_NQR_line_MHz": 1.18}, "O4": {"Vzz_1e21_V_per_m2": 4.25, "asymmetry": 0.04, "isotope": "17O", "quadrupole_coupling_size_MHz": 2.63, "highest_NQR_line_MHz": 0.789}, "O5": {"Vzz_1e21_V_per_m2": 4.33, "asymmetry": 0.06, "isotope": "17O", "quadrupole_coupling_size_MHz": 2.68, "highest_NQR_line_MHz": 0.804}, "O6": {"Vzz_1e21_V_per_m2": 4.15, "asymmetry": 0.13, "isotope": "17O", "quadrupole_coupling_size_MHz": 2.57, "highest_NQR_line_MHz": 0.768}, "O7": {"Vzz_1e21_V_per_m2": 3.98, "asymmetry": 0.27, "isotope": "17O", "quadrupole_coupling_size_MHz": 2.47, "highest_NQR_line_MHz": 0.73}}}, "ground_state": {"method": "r²SCAN", "program": "our DFT code", "energy_above_hull_meV_per_atom": 9, "magnetic_order_without_4f_moments": "none"}, "notes_on_the_results": {"notes": ["In 10²¹ V/m², Vzz comes out as −29.3 (asymmetry 0.00) at Tm1, +4.68 (asymmetry 0.00) at Tm2 and +0.43 (asymmetry 0.00) at Tm3. That isn't given as a value, since the 4f electrons are frozen as a round shell, which leaves out their own gradient."]}, "run_times": {"this_property": ["Our DFT code, r²SCAN single point with electric field gradients (78 atoms, 48 k-points): 31 s on 16 vCPUs (AMD EPYC)."]}}